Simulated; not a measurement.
{"formula": "Na3MoO3N", "space_group": "Pmn2_1", "property": "large polarons", "method": {"name": "r²SCAN, by Fröhlich's model and Feynman's solution of it, from the band masses, the Born charges and the vibrations at Γ", "program": "dft", "known_error": "In our tests on six simple semiconductors and halides, the electrons' coupling lay within 20% of the value that follows from measurements in five (listed by Devreese, arXiv:cond-mat/0004497) and was half of it in CuCl (whose measured phonon we took from memory), and holes, edges of d or f bands and compounds of Pb, Bi or Po weren't tested."}, "notes": ["Masses are in electron masses, at the polar phonons' energy from each band edge, and α is the Fröhlich coupling. The model leaves out short-range forces, which can trap a carrier whatever its α.", "Here k is in the reciprocal vectors of the cell that is given.", "The remaining notes are on the crystal's structure and ground state.", "In a wide-gap oxide of Ti, V, Nb, Ta, Mo or W, the gap in r²SCAN is typically 0 to 15% below the measured edge of absorption, by our tests."], "caution": "Some of these results are doubtful; see the notes after them.", "values": {"electron_frohlich_coupling": null, "electron_polaron_binding_meV": null, "electron_polaron_mass_m_e": null, "hole_frohlich_coupling": null, "hole_polaron_binding_meV": null, "hole_polaron_mass_m_e": null, "mean_longitudinal_polar_phonon_meV": 56}, "structure": {"cell": {"a": 7.281, "b": 6.204, "c": 5.554}, "sites": [["Na", "2a", 0, 0.1697, 0], ["Na", "4b", 0.2433, 0.329, 0.4977], ["Mo", "2a", 0, 0.8282, 0.4869], ["O", "2a", 0, 0.1101, 0.585], ["O", "4b", 0.208, 0.6875, 0.5868], ["N", "2a", 0, 0.8251, 0.1758]], "relaxed_in": "r²SCAN", "starting_structure": "a measured one from the Crystallography Open Database"}, "ground_state": {"method": "r²SCAN", "program": "dft", "energy_above_hull_meV_per_atom": 0, "magnetic_order": "none"}, "notes_on_the_results": {"notes": ["ε∞ is 2.73 and ε₀ is 5.07, and 1/ε∞ − 1/ε₀, as a mean over directions, is 0.169. The longitudinal polar modes that screen most lie between 30 and 102 meV. One mean stands for them only roughly.", "Electrons, at Γ: the conductivity mass is 1.4, and α uses ⟨√m⟩² = 1.4. Summed over the polar modes, α is 3.23, and with a mean phonon of 56 meV the length √(ħ/2mω) is 7.0 Å. The polaron is bound by 188 meV, and its mass is 2.8. None of these numbers for the electrons counts as a value, since in r²SCAN another valley at a point near k = (0, 0.5, 0.4), or a flat stretch of the band, lies within 0.05 eV of their edge, and the model leaves that out.", "Holes, at a point near k = (0, 0.5, 0.3): the conductivity mass is 6.3, and α uses ⟨√m⟩² = 8.0. Summed over the polar modes, α is 7.76, and with a mean phonon of 56 meV the length √(ħ/2mω) is 2.9 Å. The polaron is bound by 517 meV, and its mass is 210. The polaron's binding and mass are unsure, since so strongly coupled a carrier may well trap itself and hop, which a large polaron's model doesn't describe. None of these numbers for the holes counts as a value, since in r²SCAN another valley at the zone-boundary point k = (0.5, 0.5, 0.5), or a flat stretch of the band, lies within 0.05 eV of their edge, and the model leaves that out."]}, "run_times": {"this_property": ["r²SCAN DFPT Γ-point phonons, permittivity and Born charges with their ground state (16 atoms, 36 k-points, further k-points of its own for the field's response): 26 s on 16 vCPUs (AMD EPYC).", "r²SCAN single point with band energies, 2 runs (16 atoms, 36 k-points): 9 s (bands at 56 k-points) and 17 s (bands at 105 k-points) on 16 vCPUs (AMD EPYC).", "r²SCAN single point with band energies, 6 runs (16 atoms, 36 k-points): from 10 s (bands at 16 k-points) to 29 s (bands at 14 k-points) on 4 vCPUs, summing to 94 s.", "Together these used 20 vCPU-minutes."]}}